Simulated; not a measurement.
{"formula": "Al2TeSe2", "space_group": "I4_1md", "property": "Raman spectrum", "method": {"name": "harmonic modes at Γ, from force constants by displacements in r²SCAN+rVV10, and Born charges and Raman tensors by perturbation theory in r²SCAN, with Placzek's formula for a powder's areas at 532 nm and 300 K, off resonance", "program": "The DFT code, with our own scripts for the modes, their symmetries and their areas", "known_error": "In our tests on 40 insulators, half of 110 measured Raman lines were met within 1.4%, and nine in ten within 7%; the line of largest area was the one that is measured strongest in 8 of 10 crystals (whose spectra we took from memory), and no efficiency was set against a measured one."}, "notes": ["Strongest means of largest area. Widths aren't calculated, and a narrow line may stand taller.", "Only a few kinds of bond are examined in naming a mode's motion, so it may also stretch others.", "The values leave out spin–orbit coupling.", "The remaining notes are on the crystal's structure and ground state.", "The gap in r²SCAN+rVV10 is typically 20 to 30% too narrow, by our tests.", "With spin–orbit coupling a gap in r²SCAN+rVV10 is usually too narrow, so it needn't be nearer the real one than the gap without."], "caution": "Some of these results are doubtful; see the notes after them.", "values": {"lines_allowed_by_symmetry": 18, "strongest_line_cm-1": 177, "strongest_line_percent_of_area": 50, "strongest_line_efficiency_1e-9_per_cm_per_sr": 1500, "total_efficiency_1e-9_per_cm_per_sr": 3100, "lines": [{"frequency_cm-1": 52, "symmetry": "E", "area_percent_of_strongest": 5, "kinetic_energy_and_motion": "Te 84%"}, {"frequency_cm-1": 65, "symmetry": "B2", "area_percent_of_strongest": 6, "kinetic_energy_and_motion": "Se 79%, Al 21%"}, {"frequency_cm-1": 75, "symmetry": "E", "area_percent_of_strongest": 11, "kinetic_energy_and_motion": "Se 42%, Te 35%, Al 22%"}, {"frequency_cm-1": 76, "symmetry": "B1", "area_percent_of_strongest": 9, "kinetic_energy_and_motion": "Te 81%"}, {"frequency_cm-1": 93, "symmetry": "E", "area_percent_of_strongest": 4, "kinetic_energy_and_motion": "Se 83%"}, {"frequency_cm-1": 119, "symmetry": "A1", "area_percent_of_strongest": 36, "kinetic_energy_and_motion": "Te 50%, Se 38%"}, {"frequency_cm-1": 158, "symmetry": "B1", "area_percent_of_strongest": "<1", "kinetic_energy_and_motion": "Se 85%"}, {"frequency_cm-1": 175, "symmetry": "E", "area_percent_of_strongest": 18, "kinetic_energy_and_motion": "Se 65%, Te 33%"}, {"frequency_cm-1": 177, "symmetry": "A1", "area_percent_of_strongest": 100, "kinetic_energy_and_motion": "Se 84%"}, {"frequency_cm-1": 213, "symmetry": "B1", "area_percent_of_strongest": "<1", "kinetic_energy_and_motion": "Se 88%"}, {"frequency_cm-1": 274, "symmetry": "B2", "area_percent_of_strongest": 5, "kinetic_energy_and_motion": "Al 79%, Se 21%; stretches Al–Se"}, {"frequency_cm-1": 294, "symmetry": "E", "area_percent_of_strongest": "<1", "kinetic_energy_and_motion": "Al 77%, Se 22%; stretches Al–Se"}, {"frequency_cm-1": 315, "symmetry": "A1", "area_percent_of_strongest": "<1", "kinetic_energy_and_motion": "Al 75%, Se 25%; stretches Al–Se"}, {"frequency_cm-1": 334, "symmetry": "E", "area_percent_of_strongest": "<1", "kinetic_energy_and_motion": "Al 80%, Se 16%; stretches Al–Se"}, {"frequency_cm-1": 380, "symmetry": "E", "area_percent_of_strongest": 4, "kinetic_energy_and_motion": "Al 86%; stretches Al–Se"}, {"frequency_cm-1": 382, "symmetry": "B1", "area_percent_of_strongest": "<1", "kinetic_energy_and_motion": "Al 87%; stretches Al–Se"}, {"frequency_cm-1": 387, "symmetry": "B1", "area_percent_of_strongest": 2, "kinetic_energy_and_motion": "Al 93%; stretches Al–Se"}, {"frequency_cm-1": 435, "symmetry": "A1", "area_percent_of_strongest": "<1", "kinetic_energy_and_motion": "Al 91%; stretches Al–Te and Al–Se"}], "optical_modes_by_where_symmetry_allows_them": {"Raman": "5B1 + 2B2", "Raman and infrared": "4A1 + 7E", "neither Raman nor infrared": "2A2"}, "mean_electronic_permittivity": 5.48}, "structure": {"cell": {"a": 7.27, "c": 10.669}, "sites": [["Al", "8b", 0, 0.2213, 0], ["Te", "4a", 0, 0, 0.6017], ["Se", "8b", 0, 0.25, 0.2249]], "relaxed_in": "r²SCAN+rVV10", "starting_structure": "a calculated one, made by putting other elements into a structure from the Materials Project or the Crystallography Open Database and relaxing it with the learned potential PET-OMat"}, "ground_state": {"method": "r²SCAN+rVV10", "program": "dft", "energy_above_hull_meV_per_atom": 0, "magnetic_order": "none"}, "notes_on_the_results": {"notes": ["In the vibration at 177 cm⁻¹, with the largest move of an atom taken as 0.1 Å, the first-order changes of length include +0.03 to +0.04 Å for Al–Se (2.41 to 2.44 Å long) and +0.05 Å for Al–Te (2.57 Å long).", "With a least direct gap of only 3.03 eV in r²SCAN+rVV10, the Raman strengths are rough, and in our test a gap of 1.2 eV gave ZnO the wrong strongest line. They grow fast as a gap narrows, so any error in the gap shows in them, and a laser of 2.33 eV that is near the real gap, or above it, gives other strengths, by resonance.", "Polar modes are given at their transverse frequencies, with only the Raman area that is scattered within about 15 cm⁻¹ of those. Their longitudinal and oblique waves scatter at other frequencies, up to 443 cm⁻¹, and are left out of the lines, the total and the shares.", "A separate calculation of its harmonic spectrum, by frozen waves, found no imaginary mode at its own wavevectors."]}, "run_times": {"this_property": ["r²SCAN+rVV10 finite-difference Γ-point phonons with their ground state (10 atoms, 75 k-points): 52 s on 16 vCPUs (Intel Xeon).", "r²SCAN DFPT permittivity and Born charges with their ground state (10 atoms, 75 k-points, further k-points of its own for the field's response): 16 s on 16 vCPUs (AMD EPYC).", "r²SCAN DFPT Raman tensors and χ⁽²⁾ with their ground state (10 atoms, 3×3×3 k-mesh, 5×5×5 k-mesh for the density and further k-points of its own for the field's response): 89 s on 16 vCPUs (Intel Xeon).", "Together these used 42 vCPU-minutes."]}}